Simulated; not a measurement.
{"formula": "Sr3O2(PO4)", "space_group": "Cmc2_1", "property": "infrared spectrum", "method": {"name": "r²SCAN, from the harmonic vibrations at Γ and the Born charges, with those charges from Berry phases, and with the electronic permittivity in HSE06", "program": "dft", "known_error": "In our tests of r²SCAN on 200 measured infrared and Raman lines of 41 crystals, half of the frequencies were within 1.6% and nine in ten within 7%, soft ones worst, but no intensity was compared with a measurement; none of those tests was on a magnet."}, "notes": ["In our tests HSE06's electronic permittivity was 5% below the measured one in MnO, and 7 to 25% below PBEsol+U's in four oxides.", "By symmetry, the optical modes are 13A2, seen in Raman spectra alone; and 16A1 + 12B1 + 16B2, seen in both Raman and infrared spectra.", "Only a few kinds of bond are examined in naming a mode's motion, so it may also stretch others.", "The magnetic order has less symmetry than the atoms, and the modes are averaged over its domains, so any splitting that it causes is left out.", "The lines are at their harmonic, transverse frequencies. Stability away from Γ wasn't calculated. Intensities are areas, averaged over directions and for a mole of the formula as it's written. A relative one has the largest as 100, and is null where symmetry forbids the line. Brackets give the direction of the field that is absorbed. Only the main shares of the kinetic energy are given.", "The remaining notes are on the crystal's structure and ground state.", "Where the moments lie on non-metals, the gap in r²SCAN can be far narrower than a hybrid functional's.", "r²SCAN can choose the wrong magnetic order, or give one to a crystal that really has none."], "caution": "Some of these results are doubtful; see the notes after them.", "structure": {"cell": {"a": 9.858, "b": 12.393, "c": 5.258}, "sites": [["Sr", "4a", 0, 0.1047, 0], ["Sr", "8b", 0.1942, 0.3881, 0.0348], ["P", "4a", 0, 0.3037, 0.5776], ["O", "4a", 0, 0.2958, 0.284], ["O", "4a", 0, 0.4223, 0.6714], ["O", "8b", 0.1276, 0.2471, 0.688], ["O", "8b", 0.1633, 0.0084, 0.2691]], "relaxed_in": "r²SCAN", "starting_structure": "a calculated one from the Alexandria database"}, "values": {"infrared_active_lines": 44, "strongest_line_cm-1": 983, "its_intensity_km_per_mol": 784, "total_intensity_km_per_mol": 5100, "highest_polar_longitudinal_frequency_cm-1": 1037, "lines": [{"frequency_cm-1": 66, "symmetry": "A2", "relative_intensity": null, "raman_active": true, "kinetic_energy": "Sr 90%"}, {"frequency_cm-1": 85, "symmetry": "B2 (∥ b)", "relative_intensity": 5, "raman_active": true, "kinetic_energy": "Sr 82%"}, {"frequency_cm-1": 95, "symmetry": "A2", "relative_intensity": null, "raman_active": true, "kinetic_energy": "Sr 69%, O 28%"}, {"frequency_cm-1": 99, "symmetry": "B1 (∥ a)", "relative_intensity": 2, "raman_active": true, "kinetic_energy": "Sr 91%"}, {"frequency_cm-1": 100, "symmetry": "A1 (∥ c)", "relative_intensity": 1, "raman_active": true, "kinetic_energy": "Sr 78%, O 19%"}, {"frequency_cm-1": 101, "symmetry": "B1 (∥ a)", "relative_intensity": 0, "raman_active": true, "kinetic_energy": "Sr 90%"}, {"frequency_cm-1": 115, "symmetry": "A1 (∥ c)", "relative_intensity": 0, "raman_active": true, "kinetic_energy": "Sr 53%, O 33%"}, {"frequency_cm-1": 123, "symmetry": "A2", "relative_intensity": null, "raman_active": true, "kinetic_energy": "Sr 91%"}, {"frequency_cm-1": 125, "symmetry": "A1 (∥ c)", "relative_intensity": 3, "raman_active": true, "kinetic_energy": "Sr 83%, O 16%"}, {"frequency_cm-1": 126, "symmetry": "B2 (∥ b)", "relative_intensity": 1, "raman_active": true, "kinetic_energy": "Sr 91%"}, {"frequency_cm-1": 128, "symmetry": "B2 (∥ b)", "relative_intensity": 0, "raman_active": true, "kinetic_energy": "Sr 86%"}, {"frequency_cm-1": 138, "symmetry": "A2", "relative_intensity": null, "raman_active": true, "kinetic_energy": "Sr 85%"}, {"frequency_cm-1": 143, "symmetry": "A1 (∥ c)", "relative_intensity": 11, "raman_active": true, "kinetic_energy": "O 49%, Sr 43%"}, {"frequency_cm-1": 149, "symmetry": "B1 (∥ a)", "relative_intensity": 21, "raman_active": true, "kinetic_energy": "O 46%, Sr 36%, P 17%"}, {"frequency_cm-1": 155, "symmetry": "B2 (∥ b)", "relative_intensity": 14, "raman_active": true, "kinetic_energy": "O 47%, Sr 39%"}, {"frequency_cm-1": 169, "symmetry": "A2", "relative_intensity": null, "raman_active": true, "kinetic_energy": "O 64%, P 20%, Sr 16%", "motion": "shifts PO₄ groups"}, {"frequency_cm-1": 171, "symmetry": "B2 (∥ b)", "relative_intensity": 9, "raman_active": true, "kinetic_energy": "O 53%, Sr 31%, P 16%"}, {"frequency_cm-1": 174, "symmetry": "A2", "relative_intensity": null, "raman_active": true, "kinetic_energy": "O 77%, Sr 19%", "motion": "turns PO₄ groups"}, {"frequency_cm-1": 176, "symmetry": "A1 (∥ c)", "relative_intensity": 0, "raman_active": true, "kinetic_energy": "O 41%, Sr 41%, P 18%"}, {"frequency_cm-1": 179, "symmetry": "B1 (∥ a)", "relative_intensity": 5, "raman_active": true, "kinetic_energy": "O 93%", "motion": "turns PO₄ groups"}, {"frequency_cm-1": 194, "symmetry": "B2 (∥ b)", "relative_intensity": 7, "raman_active": true, "kinetic_energy": "Sr 71%, O 23%"}, {"frequency_cm-1": 207, "symmetry": "A1 (∥ c)", "relative_intensity": 11, "raman_active": true, "kinetic_energy": "O 79%"}, {"frequency_cm-1": 210, "symmetry": "B1 (∥ a)", "relative_intensity": 2, "raman_active": true, "kinetic_energy": "O 62%, Sr 38%", "motion": "turns PO₄ groups"}, {"frequency_cm-1": 213, "symmetry": "B2 (∥ b)", "relative_intensity": 3, "raman_active": true, "kinetic_energy": "O 80%", "motion": "turns PO₄ groups"}, {"frequency_cm-1": 218, "symmetry": "A2", "relative_intensity": null, "raman_active": true, "kinetic_energy": "O 86%", "motion": "turns PO₄ groups"}, {"frequency_cm-1": 219, "symmetry": "A1 (∥ c)", "relative_intensity": 0, "raman_active": true, "kinetic_energy": "Sr 96%"}, {"frequency_cm-1": 240, "symmetry": "B1 (∥ a)", "relative_intensity": 8, "raman_active": true, "kinetic_energy": "Sr 53%, O 44%"}, {"frequency_cm-1": 252, "symmetry": "B1 (∥ a)", "relative_intensity": 0, "raman_active": true, "kinetic_energy": "O 96%"}, {"frequency_cm-1": 260, "symmetry": "A1 (∥ c)", "relative_intensity": 46, "raman_active": true, "kinetic_energy": "O 85%"}, {"frequency_cm-1": 311, "symmetry": "A2", "relative_intensity": null, "raman_active": true, "kinetic_energy": "O 90%"}, {"frequency_cm-1": 330, "symmetry": "A2", "relative_intensity": null, "raman_active": true, "kinetic_energy": "O 97%"}, {"frequency_cm-1": 334, "symmetry": "B1 (∥ a)", "relative_intensity": 13, "raman_active": true, "kinetic_energy": "O 93%"}, {"frequency_cm-1": 343, "symmetry": "A1 (∥ c)", "relative_intensity": 26, "raman_active": true, "kinetic_energy": "O 94%"}, {"frequency_cm-1": 359, "symmetry": "B2 (∥ b)", "relative_intensity": 8, "raman_active": true, "kinetic_energy": "O 94%"}, {"frequency_cm-1": 359, "symmetry": "B2 (∥ b)", "relative_intensity": 30, "raman_active": true, "kinetic_energy": "O 92%"}, {"frequency_cm-1": 369, "symmetry": "B1 (∥ a)", "relative_intensity": 48, "raman_active": true, "kinetic_energy": "O 90%"}, {"frequency_cm-1": 398, "symmetry": "A1 (∥ c)", "relative_intensity": 0, "raman_active": true, "kinetic_energy": "O 99%", "motion": "bends PO₄ groups"}, {"frequency_cm-1": 408, "symmetry": "B2 (∥ b)", "relative_intensity": 0, "raman_active": true, "kinetic_energy": "O 99%", "motion": "bends PO₄ groups"}, {"frequency_cm-1": 410, "symmetry": "A2", "relative_intensity": null, "raman_active": true, "kinetic_energy": "O 92%"}, {"frequency_cm-1": 419, "symmetry": "B2 (∥ b)", "relative_intensity": 17, "raman_active": true, "kinetic_energy": "O 92%"}, {"frequency_cm-1": 426, "symmetry": "A1 (∥ c)", "relative_intensity": 2, "raman_active": true, "kinetic_energy": "O 91%"}, {"frequency_cm-1": 431, "symmetry": "A2", "relative_intensity": null, "raman_active": true, "kinetic_energy": "O 99%", "motion": "bends PO₄ groups"}, {"frequency_cm-1": 441, "symmetry": "B1 (∥ a)", "relative_intensity": 4, "raman_active": true, "kinetic_energy": "O 99%", "motion": "bends PO₄ groups"}, {"frequency_cm-1": 555, "symmetry": "B2 (∥ b)", "relative_intensity": 8, "raman_active": true, "kinetic_energy": "O 78%, P 21%", "motion": "bends PO₄ groups"}, {"frequency_cm-1": 556, "symmetry": "A1 (∥ c)", "relative_intensity": 2, "raman_active": true, "kinetic_energy": "O 80%, P 19%", "motion": "bends PO₄ groups"}, {"frequency_cm-1": 566, "symmetry": "A2", "relative_intensity": null, "raman_active": true, "kinetic_energy": "O 81%, P 19%", "motion": "bends PO₄ groups"}, {"frequency_cm-1": 570, "symmetry": "B1 (∥ a)", "relative_intensity": 11, "raman_active": true, "kinetic_energy": "O 77%, P 23%", "motion": "bends PO₄ groups"}, {"frequency_cm-1": 572, "symmetry": "A1 (∥ c)", "relative_intensity": 13, "raman_active": true, "kinetic_energy": "O 76%, P 24%", "motion": "bends PO₄ groups"}, {"frequency_cm-1": 578, "symmetry": "B2 (∥ b)", "relative_intensity": 3, "raman_active": true, "kinetic_energy": "O 77%, P 23%", "motion": "bends PO₄ groups"}, {"frequency_cm-1": 915, "symmetry": "A1 (∥ c)", "relative_intensity": 0, "raman_active": true, "kinetic_energy": "O 100%", "motion": "stretches P–O symmetrically"}, {"frequency_cm-1": 915, "symmetry": "B2 (∥ b)", "relative_intensity": 0, "raman_active": true, "kinetic_energy": "O 100%", "motion": "stretches P–O symmetrically"}, {"frequency_cm-1": 983, "symmetry": "B1 (∥ a)", "relative_intensity": 100, "raman_active": true, "kinetic_energy": "O 56%, P 44%", "motion": "stretches P–O antisymmetrically"}, {"frequency_cm-1": 984, "symmetry": "B2 (∥ b)", "relative_intensity": 99, "raman_active": true, "kinetic_energy": "O 56%, P 44%", "motion": "stretches P–O antisymmetrically"}, {"frequency_cm-1": 1001, "symmetry": "A1 (∥ c)", "relative_intensity": 93, "raman_active": true, "kinetic_energy": "O 55%, P 45%", "motion": "stretches P–O antisymmetrically"}, {"frequency_cm-1": 1015, "symmetry": "B2 (∥ b)", "relative_intensity": 2, "raman_active": true, "kinetic_energy": "O 55%, P 45%", "motion": "stretches P–O antisymmetrically"}, {"frequency_cm-1": 1021, "symmetry": "A2", "relative_intensity": null, "raman_active": true, "kinetic_energy": "O 56%, P 44%", "motion": "stretches P–O antisymmetrically"}, {"frequency_cm-1": 1022, "symmetry": "A1 (∥ c)", "relative_intensity": 22, "raman_active": true, "kinetic_energy": "O 55%, P 45%", "motion": "stretches P–O antisymmetrically"}]}, "ground_state": {"method": "r²SCAN", "program": "dft", "energy_above_hull_meV_per_atom": 101, "magnetic_order": "antiferromagnetic"}, "notes_on_the_results": {"notes": ["The second strongest line, at 984 cm⁻¹, is 99% as strong as the strongest, so a small error could make them change places.", "The Born charges, as means over directions and each element's atoms, are 2.41 for Sr, 3.24 for P and −1.74 for O. A line's dipole needn't follow from the mean Born charges, since their principal values run from −2.64 to −1.35 for O.", "The remaining notes are on the crystal's structure and ground state.", "In its magnetic order, a distortion strains the crystal by up to 0.4% and shifts atoms by up to 0.08 Å, which is averaged out in the structure that is given."]}, "run_times": {"this_property": ["r²SCAN finite-difference Γ-point phonons with their ground state (40 atoms, 3×3×3 k-mesh, spin-polarised): 33 min on 16 vCPUs (Intel Xeon).", "r²SCAN single point with Berry-phase polarisation, 69 runs (40 atoms, 3×3×3 k-mesh, spin-polarised): 12 to 77 s each on 16 vCPUs, summing to 40 min.", "HSE06 single point (40 atoms, 2×2×2 k-mesh, spin-polarised): 43 s on 16 vCPUs (Intel Xeon).", "HSE06 DFPT permittivity and Born charges with their ground state (40 atoms, 2×2×2 k-mesh, further k-points of its own for the field's response, spin-polarised): 7.0 min on 32 vCPUs (AMD EPYC).", "Together these used 24 vCPU-hours."]}}